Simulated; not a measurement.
{"formula": "NiAuBi2", "space_group": "P-3m1", "property": "surface energy and work function", "of": {"face": "(1 0 -1 1)", "termination": "half a plane of Ni, with Bi at 1.42 Å beneath it as cut"}, "method": {"name": "r²SCAN on a slab", "program": "dft", "known_error": "In our r²SCAN tests, work functions were 0.2 eV too low on average and up to 0.7 (37 faces of 16 crystals), and five elements' mean surface energies within 21% of measurement; compounds' are untested."}, "notes": ["The slab has no spin, so any moment that Ni would take up at the face is left out.", "The surface stress is rough: in our test on one face of a metal, it went from 0.8 to 1.9 N/m with the mesh and the thickness.", "The cut leaves half of one plane on each side, and a face that ends in a whole plane can have very different values.", "The cut breaks 10.4 Ni–Bi (2.77 Å), 6.9 Au–Bi (2.97 Å), 3.5 Bi–Bi (3.40 Å) and 3.5 Ni–Au (2.73 Å) bonds per nm², for the two new faces together.", "The slab is bare and stoichiometric. A learned potential (PET-OMat) chose its cut and starting positions, from which r²SCAN relaxed it. A reconstruction may have been missed, and no other thickness was tried.", "The values leave out spin–orbit coupling."], "values": {"surface_energy_J_per_m2": 0.68, "work_function_eV": 4.36, "tensile_surface_stress_averaged_over_directions_N_per_m": 0.2, "outer_atoms_move_out_from_slab_middle_A": {"Ni": -0.79}}, "structure": {"cell": {"a": 4.36, "c": 5.457}, "sites": [["Ni", "1a", 0, 0, 0], ["Au", "1b", 0, 0, 0.5], ["Bi", "2d", "1/3", "2/3", 0.2098]], "relaxed_in": "r²SCAN", "starting_structure": "a calculated one, made by putting other elements into a structure from the Materials Project or the Crystallography Open Database and relaxing it with the learned potential PET-OMat", "slab": {"atoms": 40, "thickness_A": 15.5, "surface_cell": {"a": 6.99, "b": 8.72, "gamma": 108.2}}}, "ground_state": {"method": "r²SCAN", "program": "dft", "energy_above_hull_meV_per_atom": 0, "magnetic_order": "none"}, "notes_on_the_results": {"notes": ["Another cut of this face gives 0.73 J/m², as the mean of its two sides."]}, "run_times": {"this_property": ["The learned potential PET-OMat, first guess at the structure, which DFT may not use (4 atoms): 7 s on 4 vCPUs (Intel Xeon).", "The learned potential PET-OMat, screening and relaxations of candidate slabs, 3 runs (at most 112 atoms): from 32 s (1 face) to 98 s (12 faces) on 16 vCPUs, summing to 2.8 min.", "r²SCAN relaxation in a fixed cell (16 atoms, 63 k-points, cell with vacuum, 5 steps): 4 s on one H100 GPU.", "r²SCAN relaxation in a fixed cell (40 atoms, 30 k-points, cell with vacuum, 5 steps): 72 s on 16 vCPUs (AMD EPYC).", "r²SCAN single point, 3 runs: from 41 s (4 atoms, 2,340 k-points) to 52 s (16 atoms, 130 k-points, cell with vacuum) on 4 vCPUs (AMD EPYC 9R45), summing to 2.3 min.", "r²SCAN single point (40 atoms, 56 k-points, cell with vacuum): 59 s on 16 vCPUs (AMD EPYC).", "r²SCAN relaxation in a fixed cell, 3 runs (cell with vacuum, 5 steps): from 14 s (12 atoms, 81 k-points) to 58 s (20 atoms, 81 k-points) on 16 vCPUs (AMD EPYC), summing to 1.9 min.", "r²SCAN single point, 3 runs: from 14 s (4 atoms, 2,028 k-points) to 42 s (4 atoms, 2,184 k-points) on 4 vCPUs (AMD EPYC), summing to 83 s.", "r²SCAN single point, 3 runs: from 23 s (8 atoms, 1,248 k-points) to 81 s (20 atoms, 104 k-points, cell with vacuum) on 16 vCPUs (AMD EPYC), summing to 2.7 min.", "Together these used 2.8 vCPU-hours and 4 s of an H100.", "These runs were for 5 cuts of its faces together."]}}